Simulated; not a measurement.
{"material": "amorphous Ga₇₈Al₁₅In₇ oxide", "family": "amorphous oxide semiconductors", "design": {"base": "Ga", "second": "In", "second_percent": 7, "third": "Al", "third_percent": 15, "fourth": null, "fourth_percent": 0}, "nominal_atomic_percent": {"Al": 6.0, "Ga": 31.2, "In": 2.8, "O": 60.0}, "method": "One cell of this glass, which learned potentials quenched from the melt and DFT then relaxed. One cell's values scatter about the glass's. Springs kept the hot anions from pairing. So fast a quench leaves more disorder than a real glass has, and the composition may really crystallise or unmix. VASP then calculated the cells in r²SCAN+rVV10 at one k-point, without spin. A cell counts as relaxed if no force is over 0.15 eV/Å. A learned potential proposes how the ions follow a strain or a field, and directions in which it slides are pinned. That can leave one cell's modulus a fifth too high. The moduli are Voigt's averages, an upper bound. Neighbours are counted within 1.32 times the cation's usual distance to its three nearest anions, and their means are over the cations. The mean bond length averages each kind of bond's median. The formation energy is from the elements' crystals and molecules, whose runs had their own cutoff and k-meshes, with no correction. The electrons' responses are plain r²SCAN's. The spectrum is of independent electrons on a finer mesh, with the empty bands raised by HSE06's shift. Tauc's line is fitted where α is 30,000 to 200,000 per cm, and no gap is given where it ends well below the cells' lowest transitions. The index is at 633 nm, from ε∞ in a finite field, with that spectrum's dispersion.", "check_against_measurements": {"summary": "Against measurements on dense films and bulk glasses of oxides and oxynitrides, this method's mean error, and its root-mean-square error in a change, were: density 1% low and 5% (45 cases); Young's modulus 18% low and 21% (29 cases); index 1% high and 3% (34 cases); dielectric constant κ 3% low and 37% (76 cases); Tauc gap 13% low and 23% (31 cases, and 1 with no value). Over amorphous materials of all sorts, they were 1% high and 2% for 50 bond lengths, and 1% high and 13% for 53 coordination numbers. No formation energy or thermal conductivity was compared.", "properties": {"density": {"bar": "met", "least_change_taken_as_resolved": "12%"}, "Young's modulus": {"bar": "missed, with an error in a change of 21% (23% among films), against a bar of 11% and 64% for predicting no change", "least_change_taken_as_resolved": "26%"}, "refractive index": {"bar": "missed, with an error in a change of 4.1% among films, against a bar of 3.5% and 19% for predicting no change", "least_change_taken_as_resolved": "7%"}, "dielectric constant κ": {"bar": "missed, with an error in a change of 37% (45% among films), against a bar of 15% and 90% for predicting no change", "least_change_taken_as_resolved": "57%"}, "mean bond length": {"bar": "missed, with an error in a change of 2.7% among films, against a bar of 2% and 22% for predicting no change", "least_change_taken_as_resolved": "4%"}, "mean coordination number": {"bar": "missed, with an error in a change of 13% (15% among films), against a bar of 10% and 69% for predicting no change", "least_change_taken_as_resolved": "17%"}}}, "atoms_in_the_cell": {"Al": 6, "Ga": 31, "In": 3, "O": 60}, "density_g_per_cm3": 5.153, "youngs_modulus_gpa": 125.857, "mean_coordination": 4.675, "mean_bond_length_angstrom": 1.897, "formation_energy_ev_per_atom": -2.172, "static_dielectric_constant": 11.828, "refractive_index": 1.883, "bulk_modulus_gpa": 109.49, "shear_modulus_gpa": 48.095, "electronic_dielectric_constant": 3.447, "hse06_gap_between_levels_at_gamma_ev": 3.542, "failures": [], "structure_from_the_learned_potential": {"cubic_cell_side_angstrom": 10.549, "positions_angstrom": {"Al": [[7.052, 4.453, 8.226], [4.901, 10.478, 8.051], [6.093, 9.474, 5.315], [7.707, 6.664, 9.393], [2.437, 5.196, 7.119], [10.488, 6.975, 8.106]], "Ga": [[1.269, 1.249, 6.465], [2.287, 0.82, 1.5], [1.99, 2.98, 9.636], [2.487, 8.513, 7.458], [7.999, 6.828, 6.037], [9.921, 4.236, 6.845], [4.311, 3.21, 1.498], [10.35, 5.515, 0.359], [6.342, 7.073, 3.265], [5.136, 7.073, 7.533], [3.416, 8.883, 1.02], [8.981, 0.568, 5.92], [2.663, 5.574, 0.682], [5.74, 10.365, 2.391], [6.692, 1.634, 10.138], [9.183, 0.705, 1.189], [3.892, 2.565, 7.216], [2.714, 9.492, 4.164], [5.183, 6.658, 0.341], [1.151, 7.183, 2.811], [0.238, 1.577, 3.492], [8.734, 8.853, 3.668], [6.616, 9.28, 10.482], [0.4, 7.653, 5.336], [7.384, 2.219, 3.751], [4.019, 1.474, 4.379], [0.99, 10.258, 9.331], [9.645, 8.495, 0.563], [2.167, 4.311, 3.857], [6.825, 1.783, 6.928], [9.508, 2.087, 8.729]], "In": [[7.27, 4.362, 1.296], [9.434, 4.825, 3.691], [5.106, 4.653, 5.208]], "O": [[6.116, 0.026, 9.312], [5.606, 5.136, 7.217], [3.283, 6.676, 7.434], [9.943, 10.043, 10.211], [2.833, 1.892, 5.811], [5.291, 8.541, 0.975], [4.037, 0.051, 1.769], [8.972, 9.454, 1.982], [2.211, 10.013, 0.153], [3.324, 7.187, 0.183], [2.036, 8.467, 5.611], [7.139, 5.048, 9.91], [4.324, 10.085, 4.818], [4.346, 4.862, 0.626], [1.107, 8.137, 8.649], [8.542, 1.937, 10.393], [2.589, 8.371, 2.696], [8.572, 0.849, 7.681], [1.332, 4.695, 10.28], [3.745, 3.194, 3.307], [9.589, 6.413, 9.51], [8.886, 1.561, 2.925], [6.294, 8.949, 3.506], [0.081, 0.64, 5.132], [5.993, 2.706, 0.973], [7.332, 4.025, 3.397], [0.46, 1.132, 1.72], [0.597, 6.106, 4.299], [6.412, 2.714, 8.479], [4.982, 6.232, 4.038], [2.857, 2.434, 0.654], [5.916, 7.237, 9.252], [0.242, 7.178, 1.175], [8.778, 3.749, 8.193], [6.55, 6.332, 1.598], [7.834, 6.137, 7.728], [7.006, 0.208, 1.077], [1.522, 10.358, 7.567], [4.222, 8.915, 7.843], [0.226, 2.637, 7.052], [5.255, 2.685, 5.918], [2.044, 5.493, 2.394], [5.989, 0.158, 6.656], [3.879, 1.264, 8.428], [8.106, 7.065, 4.074], [8.018, 9.783, 5.107], [7.972, 2.117, 5.504], [9.673, 7.68, 6.642], [0.69, 1.718, 9.441], [0.036, 8.566, 3.797], [0.542, 3.381, 3.891], [8.012, 8.138, 10.308], [0.696, 5.545, 7.313], [2.266, 0.711, 3.521], [2.857, 3.798, 8.171], [6.305, 7.849, 6.183], [5.812, 1.277, 3.583], [9.329, 4.723, 1.599], [8.837, 5.052, 5.633], [2.922, 4.676, 5.503]]}}, "structure_relaxed_by_dft": {"cubic_cell_side_angstrom": 10.535, "positions_angstrom": {"Al": [[7.02, 4.447, 8.203], [4.877, 10.48, 8.044], [6.079, 9.467, 5.313], [7.697, 6.646, 9.383], [2.438, 5.196, 7.114], [10.463, 6.965, 8.102]], "Ga": [[1.285, 1.25, 6.457], [2.285, 0.819, 1.501], [2.013, 2.961, 9.612], [2.479, 8.505, 7.464], [7.98, 6.826, 6.028], [9.904, 4.229, 6.828], [4.306, 3.213, 1.515], [10.338, 5.489, 0.356], [6.337, 7.069, 3.247], [5.124, 7.068, 7.52], [3.416, 8.869, 1.017], [8.988, 0.553, 5.928], [2.657, 5.569, 0.656], [5.745, 10.344, 2.376], [6.677, 1.631, 10.127], [9.16, 0.711, 1.183], [3.929, 2.587, 7.215], [2.707, 9.478, 4.167], [5.184, 6.637, 0.34], [1.152, 7.173, 2.806], [0.234, 1.576, 3.488], [8.718, 8.845, 3.67], [6.604, 9.249, 10.447], [0.406, 7.622, 5.34], [7.373, 2.222, 3.761], [4.027, 1.474, 4.382], [0.978, 10.243, 9.318], [9.641, 8.49, 0.563], [2.144, 4.327, 3.865], [6.838, 1.775, 6.925], [9.502, 2.093, 8.728]], "In": [[7.269, 4.334, 1.285], [9.403, 4.827, 3.685], [5.103, 4.64, 5.153]], "O": [[6.099, 0.027, 9.292], [5.587, 5.121, 7.184], [3.27, 6.673, 7.451], [9.902, 10.049, 10.188], [2.852, 1.903, 5.816], [5.296, 8.522, 1.001], [4.04, 0.058, 1.752], [8.973, 9.448, 1.987], [2.192, 9.991, 0.158], [3.32, 7.183, 0.156], [2.043, 8.438, 5.61], [7.101, 5.038, 9.891], [4.328, 10.061, 4.814], [4.348, 4.856, 0.616], [1.084, 8.131, 8.661], [8.527, 1.977, 10.391], [2.595, 8.357, 2.691], [8.56, 0.841, 7.691], [1.33, 4.674, 10.242], [3.748, 3.215, 3.326], [9.564, 6.373, 9.489], [8.867, 1.557, 2.929], [6.317, 8.944, 3.503], [0.098, 0.626, 5.128], [5.98, 2.695, 0.98], [7.287, 4.032, 3.402], [0.454, 1.136, 1.711], [0.601, 6.072, 4.296], [6.376, 2.712, 8.469], [4.956, 6.243, 4.016], [2.857, 2.435, 0.661], [5.916, 7.253, 9.242], [0.24, 7.156, 1.169], [8.738, 3.738, 8.164], [6.569, 6.311, 1.589], [7.803, 6.131, 7.718], [7.016, 0.204, 1.059], [1.529, 10.337, 7.554], [4.219, 8.912, 7.843], [0.233, 2.634, 7.056], [5.275, 2.684, 5.89], [2.047, 5.483, 2.376], [5.966, 0.165, 6.649], [3.846, 1.277, 8.435], [8.106, 7.042, 4.057], [8.003, 9.768, 5.12], [7.993, 2.121, 5.506], [9.653, 7.673, 6.641], [0.696, 1.708, 9.432], [0.041, 8.542, 3.796], [0.528, 3.378, 3.902], [8.013, 8.113, 10.297], [0.694, 5.548, 7.297], [2.271, 0.719, 3.521], [2.872, 3.811, 8.163], [6.287, 7.84, 6.166], [5.805, 1.275, 3.572], [9.317, 4.693, 1.603], [8.807, 5.044, 5.621], [2.927, 4.688, 5.501]]}}, "run_times": ["melt and quench on the learned potential PET-MAD-S 1.6 (with VASP's single points, to correct its pressure), 6 runs (100 atoms): 1,665 to 3,563 s each on 16 vCPUs (AMD EPYC, Intel Xeon).", "r²SCAN+rVV10 relaxation in VASP, 6 runs (100 atoms): 539 to 3,284 s each on 16 vCPUs (AMD EPYC, Intel Xeon).", "r²SCAN response to a field in VASP, 4 runs (100 atoms): 1,036 to 2,867 s each on 16 vCPUs (AMD EPYC, Intel Xeon).", "r²SCAN+rVV10 force constants in VASP, 4 runs (100 atoms): 1,039 to 1,679 s each on 16 vCPUs (Intel Xeon).", "r²SCAN+rVV10 elastic constants in VASP, 6 runs (100 atoms): 1,708 to 2,750 s each on 16 vCPUs (AMD EPYC, Intel Xeon).", "HSE06 levels in VASP, 4 runs (100 atoms): 248 to 501 s each on 16 vCPUs (AMD EPYC).", "r²SCAN optical spectrum in VASP, 4 runs (100 atoms): 1,037 to 1,735 s each on 16 vCPUs (AMD EPYC, Intel Xeon)."]}